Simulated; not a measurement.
{"series": "Responses to fields and strains: GaN with n B on cation sites, in a cell of 48 formula units, as a film at -2% strain", "what_changes": "the number n", "about": "These values are gathered from the members' own records, and the series may have further members that aren't given here. A pair of members is compared in the methods that have both. The methods disagree on it if two put it in opposite orders, each by more than any stated margin, and it's otherwise too close to tell if one is within that margin. Signs are counted likewise. A percentage is null where the mean size is within the margin. Agreement between methods doesn't show that they're right.", "quantities": [{"quantity": "the wurtzite phase's static permittivity along c", "methods_and_checks": ["DFT, for one domain at 0 K, from structures that the learned potential PET-MAD proposed. Each functional has its own relaxations. Against measurements, the static permittivity of stress-free cells in r²SCAN+rVV10 had errors of +0 to +1% (2 values) in GaN."], "members": [{"member": "n = 0 (Ga48N48)", "r²SCAN+rVV10": 10.3, "r²SCAN": 10.4, "PBEsol": 10.91, "LDA": 10.45}, {"member": "n = 2 (Ga46B2N48)", "r²SCAN+rVV10": 10.45, "r²SCAN": 10.55, "PBEsol": 11.02, "LDA": 10.54}, {"member": "n = 4 (Ga44B4N48)", "r²SCAN+rVV10": 10.87, "r²SCAN": 11.04, "PBEsol": 11.3, "LDA": 10.78}, {"member": "n = 8 (Ga40B8N48)", "r²SCAN+rVV10": 11.41, "r²SCAN": 11.47, "PBEsol": 12.0, "LDA": 11.68}], "agreement": {"margin": 0.05, "all methods": {"on_each_member's_sign": {"agree": 4, "disagree": 0}, "on_each_pair's_order": {"agree": 6, "disagree": 0}}, "r²SCAN against r²SCAN+rVV10": {"on_each_member's_sign": {"agree": 4, "disagree": 0}, "on_each_pair's_order": {"agree": 6, "disagree": 0}, "mean_difference": 0.108, "mean_absolute_difference_as_percent_of_the_mean_size": 1.0, "mean_absolute_difference_in_changes_between_members_as_percent_of_their_mean_size": 8.8}, "PBEsol against r²SCAN+rVV10": {"on_each_member's_sign": {"agree": 4, "disagree": 0}, "on_each_pair's_order": {"agree": 6, "disagree": 0}, "mean_difference": 0.55, "mean_absolute_difference_as_percent_of_the_mean_size": 5.1, "mean_absolute_difference_in_changes_between_members_as_percent_of_their_mean_size": 14.9}, "LDA against r²SCAN+rVV10": {"on_each_member's_sign": {"agree": 4, "disagree": 0}, "on_each_pair's_order": {"agree": 6, "disagree": 0}, "mean_difference": 0.105, "mean_absolute_difference_as_percent_of_the_mean_size": 1.4, "mean_absolute_difference_in_changes_between_members_as_percent_of_their_mean_size": 30.4}}}, {"quantity": "the wurtzite phase's e33, in C/m²", "methods_and_checks": ["DFT, for one domain at 0 K, from structures that the learned potential PET-MAD proposed. Each functional has its own relaxations. This quantity wasn't checked against measurements in GaN."], "members": [{"member": "n = 0 (Ga48N48)", "r²SCAN+rVV10": 0.59, "r²SCAN": 0.52, "PBEsol": 0.55, "LDA": 0.62}, {"member": "n = 2 (Ga46B2N48)", "r²SCAN+rVV10": 0.5, "r²SCAN": 0.44, "PBEsol": 0.49, "LDA": 0.56}, {"member": "n = 4 (Ga44B4N48)", "r²SCAN+rVV10": 0.25, "r²SCAN": 0.14, "PBEsol": 0.33, "LDA": 0.42}, {"member": "n = 8 (Ga40B8N48)", "r²SCAN+rVV10": -0.13, "r²SCAN": -0.17, "PBEsol": -0.16, "LDA": -0.21}], "agreement": {"margin": 0.015, "all methods": {"on_each_member's_sign": {"agree": 4, "disagree": 0}, "on_each_pair's_order": {"agree": 6, "disagree": 0}}, "r²SCAN against r²SCAN+rVV10": {"on_each_member's_sign": {"agree": 4, "disagree": 0}, "on_each_pair's_order": {"agree": 6, "disagree": 0}, "mean_difference": -0.07, "mean_absolute_difference_as_percent_of_the_mean_size": 19.0, "mean_absolute_difference_in_changes_between_members_as_percent_of_their_mean_size": 9.1}, "PBEsol against r²SCAN+rVV10": {"on_each_member's_sign": {"agree": 4, "disagree": 0}, "on_each_pair's_order": {"agree": 6, "disagree": 0}, "mean_difference": 0.0, "mean_absolute_difference_as_percent_of_the_mean_size": 10.9, "mean_absolute_difference_in_changes_between_members_as_percent_of_their_mean_size": 15.8}, "LDA against r²SCAN+rVV10": {"on_each_member's_sign": {"agree": 4, "disagree": 0}, "on_each_pair's_order": {"agree": 6, "disagree": 0}, "mean_difference": 0.045, "mean_absolute_difference_as_percent_of_the_mean_size": 23.1, "mean_absolute_difference_in_changes_between_members_as_percent_of_their_mean_size": 32.4}}}, {"quantity": "the wurtzite phase's d33 with its plane clamped, in pm/V", "methods_and_checks": ["DFT, for one domain at 0 K, from structures that the learned potential PET-MAD proposed. Each functional has its own relaxations. This quantity wasn't checked against measurements in GaN."], "members": [{"member": "n = 0 (Ga48N48)", "r²SCAN+rVV10": 1.31, "r²SCAN": 1.17, "PBEsol": 1.29, "LDA": 1.35}, {"member": "n = 2 (Ga46B2N48)", "r²SCAN+rVV10": 1.1, "r²SCAN": 0.97, "PBEsol": 1.13, "LDA": 1.21}, {"member": "n = 4 (Ga44B4N48)", "r²SCAN+rVV10": 0.55, "r²SCAN": 0.31, "PBEsol": 0.75, "LDA": 0.89}, {"member": "n = 8 (Ga40B8N48)", "r²SCAN+rVV10": -0.29, "r²SCAN": -0.38, "PBEsol": -0.38, "LDA": -0.48}], "agreement": {"margin": 0.05, "all methods": {"on_each_member's_sign": {"agree": 4, "disagree": 0}, "on_each_pair's_order": {"agree": 6, "disagree": 0}}, "r²SCAN against r²SCAN+rVV10": {"on_each_member's_sign": {"agree": 4, "disagree": 0}, "on_each_pair's_order": {"agree": 6, "disagree": 0}, "mean_difference": -0.15, "mean_absolute_difference_as_percent_of_the_mean_size": 18.5, "mean_absolute_difference_in_changes_between_members_as_percent_of_their_mean_size": 8.6}, "PBEsol against r²SCAN+rVV10": {"on_each_member's_sign": {"agree": 4, "disagree": 0}, "on_each_pair's_order": {"agree": 6, "disagree": 0}, "mean_difference": 0.03, "mean_absolute_difference_as_percent_of_the_mean_size": 10.5, "mean_absolute_difference_in_changes_between_members_as_percent_of_their_mean_size": 17.2}, "LDA against r²SCAN+rVV10": {"on_each_member's_sign": {"agree": 4, "disagree": 0}, "on_each_pair's_order": {"agree": 6, "disagree": 0}, "mean_difference": 0.075, "mean_absolute_difference_as_percent_of_the_mean_size": 20.9, "mean_absolute_difference_in_changes_between_members_as_percent_of_their_mean_size": 31.0}}}, {"quantity": "the wurtzite phase's thickness coupling kt², in %", "methods_and_checks": ["DFT, for one domain at 0 K, from structures that the learned potential PET-MAD proposed. Each functional has its own relaxations. This quantity wasn't checked against measurements in GaN."], "members": [{"member": "n = 0 (Ga48N48)", "r²SCAN+rVV10": 0.8, "r²SCAN": 0.7, "PBEsol": 0.7, "LDA": 0.9}, {"member": "n = 2 (Ga46B2N48)", "r²SCAN+rVV10": 0.6, "r²SCAN": 0.4, "PBEsol": 0.6, "LDA": 0.7}, {"member": "n = 4 (Ga44B4N48)", "r²SCAN+rVV10": 0.1, "r²SCAN": 0.0, "PBEsol": 0.2, "LDA": 0.4}, {"member": "n = 8 (Ga40B8N48)", "r²SCAN+rVV10": 0.0, "r²SCAN": 0.1, "PBEsol": 0.1, "LDA": 0.1}], "agreement": {"margin": 0.15, "all methods": {"on_each_member's_sign": {"agree": 2, "disagree": 0, "too_close_to_tell": 2}, "on_each_pair's_order": {"agree": 4, "disagree": 0, "too_close_to_tell": 2}}, "r²SCAN against r²SCAN+rVV10": {"on_each_member's_sign": {"agree": 2, "disagree": 0, "too_close_to_tell": 2}, "on_each_pair's_order": {"agree": 5, "disagree": 0, "too_close_to_tell": 1}, "mean_difference": -0.075, "mean_absolute_difference_as_percent_of_the_mean_size": 33.3, "mean_absolute_difference_in_changes_between_members_as_percent_of_their_mean_size": 31.0}, "PBEsol against r²SCAN+rVV10": {"on_each_member's_sign": {"agree": 2, "disagree": 0, "too_close_to_tell": 2}, "on_each_pair's_order": {"agree": 4, "disagree": 0, "too_close_to_tell": 2}, "mean_difference": 0.025, "mean_absolute_difference_as_percent_of_the_mean_size": 20.0, "mean_absolute_difference_in_changes_between_members_as_percent_of_their_mean_size": 24.1}, "LDA against r²SCAN+rVV10": {"on_each_member's_sign": {"agree": 2, "disagree": 0, "too_close_to_tell": 2}, "on_each_pair's_order": {"agree": 5, "disagree": 0, "too_close_to_tell": 1}, "mean_difference": 0.15, "mean_absolute_difference_as_percent_of_the_mean_size": 40.0, "mean_absolute_difference_in_changes_between_members_as_percent_of_their_mean_size": 20.7}}}, {"quantity": "the wurtzite phase's C33, in GPa", "methods_and_checks": ["DFT, for one domain at 0 K, from structures that the learned potential PET-MAD proposed. Each functional has its own relaxations. Against measurements, the stiffness of stress-free cells in r²SCAN+rVV10 had errors of −2 to +5% (5 values) in GaN."], "members": [{"member": "n = 0 (Ga48N48)", "r²SCAN+rVV10": 449.0, "r²SCAN": 443.0, "PBEsol": 425.0, "LDA": 455.0}, {"member": "n = 2 (Ga46B2N48)", "r²SCAN+rVV10": 457.0, "r²SCAN": 451.0, "PBEsol": 434.0, "LDA": 465.0}, {"member": "n = 4 (Ga44B4N48)", "r²SCAN+rVV10": 451.0, "r²SCAN": 441.0, "PBEsol": 434.0, "LDA": 466.0}, {"member": "n = 8 (Ga40B8N48)", "r²SCAN+rVV10": 445.0, "r²SCAN": 441.0, "PBEsol": 420.0, "LDA": 439.0}], "agreement": {"margin": 1.5, "all methods": {"on_each_member's_sign": {"agree": 4, "disagree": 0}, "on_each_pair's_order": {"agree": 3, "disagree": 1, "too_close_to_tell": 2}}, "r²SCAN against r²SCAN+rVV10": {"on_each_member's_sign": {"agree": 4, "disagree": 0}, "on_each_pair's_order": {"agree": 4, "disagree": 1, "too_close_to_tell": 1}, "mean_difference": -6.5, "mean_absolute_difference_as_percent_of_the_mean_size": 1.4, "mean_absolute_difference_in_changes_between_members_as_percent_of_their_mean_size": 47.4}, "PBEsol against r²SCAN+rVV10": {"on_each_member's_sign": {"agree": 4, "disagree": 0}, "on_each_pair's_order": {"agree": 5, "disagree": 0, "too_close_to_tell": 1}, "mean_difference": -22.2, "mean_absolute_difference_as_percent_of_the_mean_size": 4.9, "mean_absolute_difference_in_changes_between_members_as_percent_of_their_mean_size": 65.8}, "LDA against r²SCAN+rVV10": {"on_each_member's_sign": {"agree": 4, "disagree": 0}, "on_each_pair's_order": {"agree": 5, "disagree": 0, "too_close_to_tell": 1}, "mean_difference": 5.75, "mean_absolute_difference_as_percent_of_the_mean_size": 1.9, "mean_absolute_difference_in_changes_between_members_as_percent_of_their_mean_size": 171.1}}}]}